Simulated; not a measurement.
{"material": "amorphous SiO₂/largely crystalline HfO₂ with an oxide layer of 75% Nb and 25% Te", "family": "dipole layers between amorphous silica and largely crystalline hafnia", "design": {"dopant": "Te", "codopant": "Nb", "share": 75}, "added_cations_1e14_per_cm2": {"Nb": 5.44, "Te": 1.81}, "method": "Learned potentials made this structure. NEP89 quenched the two films, and PET-MAD relaxed them, and then, with every mass set to 25 u, melted the middle of the stack at 5000 K, held it at 3200 K for 4.5 ps, cooled it to 1400 K in 9 ps and then to 100 K, and relaxed it. r²SCAN at 500 eV (PAW, Γ point, dipole correction) then relaxed it for up to 12 steps, towards 0.12 eV/Å. Atoms tagged 0 stayed where the potentials put them, and those tagged 2 moved as one body. The undoped stacks' and crystalline oxides' values were calculated beforehand in the DFT code, with the same PAW files. A threshold shift is the vacuum step of a blank, which is the same stack with a layer of HfO₂, less this stack's.", "check_against_measurements": "This method missed its check: for six elements, differences between mean shifts were 0.32 V off, where 0.25 was allowed and predicting no change gives 0.44. That supports a large change's direction, and not its size. The other quantities are unchecked. No measured shift was compared for Nb. No measured shift was compared for Te.", "limits": "There is no silicon channel, gate metal or fixed charge, and the layer was put at the interface by hand. The potentials have no explicit long-range electrostatics. PET-MAD's energies favour large dipoles more than r²SCAN's do, so it probably exaggerates differences between layers. The slab's free faces can set its gap. The melt's height is fixed by an assumed volume for each oxide, which the added thickness mostly repeats.", "note": "This is one small glass. Its step scatters from glass to glass by 0.6 to 1.2 V, depending on the layer, so only the mean of many is a prediction. A state's shares are as the DFT code divides it among the atoms, and another division would give other shares.", "zero_of_the_shifts": "The blank only adds HfO₂ to HfO₂, which should shift nothing, yet its vacuum step lies 0.26 ± 0.05 V from that of the stack with no layer, for an unknown cause. So the zero of these shifts is unsure by about that much, and those from the blank were mostly more negative than the measured ones.", "threshold_shift_of_all_cells_V": {"mean": -0.487, "standard_error": 0.064, "cells": 126, "mean_from_the_stack_with_no_layer": -0.21}, "r2SCAN": {"vacuum_step_hafnia_less_silica_eV": -1.501, "slab_gap_eV": 3.202, "highest_filled_state_shares": {"Si": 0.0, "O": 0.8, "Hf": 0.04, "Nb": 0.01, "Te": 0.15}, "lowest_empty_state_shares": {"Si": 0.0, "O": 0.33, "Hf": 0.01, "Nb": 0.63, "Te": 0.03}, "threshold_shift_V": -0.591, "largest_force_left_eV_per_angstrom": 0.164, "dopants": {"Nb": {"effective_coordination_number": 5.17, "oxygen_bond_angstrom": 1.956, "share_of_its_oxygens_on_Si": 0.15, "share_of_its_oxygens_on_Hf": 0.65}, "Te": {"effective_coordination_number": 3.91, "oxygen_bond_angstrom": 1.997, "share_of_its_oxygens_on_Si": 0.0, "share_of_its_oxygens_on_Hf": 0.89}}, "Si_O_Si_bridges": 45, "oxygens_on_one_Si": 6, "O_O_bonds": 0}, "structure_from_the_learned_potentials": {"cell_angstrom": [10.5, 10.5, 30.0], "elements": "Si O Si Si Si O O O O Si O O Si O O O O O Si O O Si O O Si Si O Si O Si O O O O Si O O Si O Si O O O Si Si O Si Si Si O Si O O O Si O O O O O O O O Si O O O O O Si O O O Hf Hf Hf Hf Hf Hf O Hf O Hf O O O O O Hf Hf O O O O Hf O O O Hf O O O O O Hf O O O O Hf Hf Hf Hf O O O O O O O O Hf O Hf O O O Hf O O O O Hf O O O O Hf O Hf O O Hf O O O O O Nb Nb Nb O O O O O O O Te Nb Te O O O Nb O O O O O Nb", "tags": "111101100011101111100011001001100010010001111001001111000110010000110111121221211111212122211222211112121211212212112211112112211122112222221222111111111111111111111111111", "positions_angstrom": [[9.281, 8.388, 11.244], [9.53, 9.967, 11.512], [0.711, 7.91, 13.015], [1.263, 7.462, 10.12], [8.864, 7.868, 6.472], [10.078, 1.996, 11.878], [2.083, 6.128, 10.707], [5.533, 2.681, 6.81], [7.373, 4.471, 6.17], [2.384, 2.802, 9.025], [1.861, 6.629, 17.317], [9.297, 4.1, 10.453], [4.934, 4.047, 13.265], [10.433, 10.126, 8.7], [3.788, 9.45, 9.812], [8.67, 1.277, 9.835], [10.129, 7.485, 10.143], [3.212, 1.627, 9.804], [7.405, 7.46, 9.319], [9.747, 3.645, 5.521], [7.304, 3.575, 8.614], [9.928, 2.061, 5.901], [6.008, 4.994, 14.079], [9.604, 7.705, 12.678], [4.35, 5.27, 8.93], [6.373, 3.944, 7.32], [1.417, 8.378, 11.579], [0.784, 9.171, 7.688], [3.167, 4.187, 8.81], [3.629, 5.921, 11.379], [0.725, 4.202, 12.369], [6.188, 0.344, 5.791], [8.029, 0.079, 7.636], [1.421, 7.861, 8.374], [0.07, 3.368, 11.162], [2.064, 2.247, 7.562], [4.922, 0.519, 8.143], [5.97, 1.477, 12.092], [10.311, 8.581, 6.551], [8.949, 4.845, 6.302], [3.718, 6.763, 9.009], [3.71, 5.016, 12.721], [7.798, 8.278, 10.663], [8.473, 4.585, 9.163], [4.345, 0.487, 9.635], [1.906, 10.106, 7.005], [2.13, 1.106, 6.429], [8.943, 0.963, 11.394], [5.07, 1.144, 6.643], [5.334, 5.141, 7.661], [4.452, 7.977, 9.855], [4.276, 7.434, 11.4], [7.587, 1.238, 12.214], [7.623, 5.893, 9.602], [7.746, 10.481, 6.03], [3.649, 1.097, 5.845], [9.071, 6.394, 5.797], [4.763, 5.094, 10.479], [5.59, 3.071, 12.142], [9.815, 1.931, 7.53], [0.899, 1.515, 5.43], [5.514, 0.803, 10.692], [9.45, 4.824, 7.859], [9.256, 0.728, 8.469], [8.181, 7.773, 7.957], [7.981, 8.925, 5.591], [2.42, 3.477, 18.022], [7.34, 7.736, 15.354], [8.751, 1.072, 5.313], [0.582, 5.022, 13.759], [5.895, 7.975, 9.16], [1.104, 3.079, 9.959], [4.323, 5.245, 16.385], [7.078, 9.088, 24.257], [5.35, 7.473, 19.219], [8.828, 6.503, 23.158], [5.325, 1.252, 23.156], [2.388, 4.927, 16.661], [5.326, 6.501, 23.16], [5.302, 2.674, 17.001], [6.928, 4.761, 20.485], [1.869, 9.291, 16.946], [8.819, 2.282, 19.294], [3.662, 6.231, 19.12], [1.824, 10.382, 24.627], [7.265, 0.899, 19.038], [0.081, 5.095, 22.679], [5.202, 0.098, 17.91], [0.077, 9.09, 24.258], [1.826, 6.502, 23.163], [0.073, 10.344, 22.674], [9.461, 5.166, 14.032], [8.867, 2.409, 17.184], [3.574, 10.339, 22.672], [0.077, 3.838, 24.26], [7.078, 2.365, 22.868], [1.824, 2.688, 24.684], [5.295, 6.142, 21.088], [5.284, 1.202, 15.234], [0.078, 6.163, 19.143], [1.913, 3.648, 20.724], [8.828, 7.939, 24.685], [10.463, 0.565, 15.832], [5.326, 10.38, 24.629], [7.071, 10.073, 20.512], [0.078, 7.62, 22.868], [8.84, 6.272, 20.961], [8.762, 3.746, 20.808], [8.824, 10.381, 24.633], [3.586, 10.18, 20.531], [8.828, 1.252, 23.158], [3.577, 9.088, 24.256], [0.154, 10.1, 20.554], [1.826, 7.942, 24.687], [5.387, 0.948, 20.923], [8.917, 9.141, 16.851], [7.078, 10.338, 22.672], [3.576, 7.614, 22.871], [5.337, 8.92, 20.678], [5.252, 7.968, 17.218], [1.818, 6.232, 20.984], [5.508, 1.994, 18.953], [0.076, 2.372, 22.865], [3.581, 4.951, 20.634], [3.476, 0.677, 16.009], [7.077, 7.615, 22.869], [8.823, 5.13, 24.63], [1.87, 7.43, 19.194], [8.898, 0.955, 20.99], [3.496, 8.838, 18.88], [5.326, 2.688, 24.682], [3.573, 5.087, 22.676], [0.032, 4.8, 20.604], [1.271, 6.481, 13.497], [7.074, 5.089, 22.674], [3.576, 2.365, 22.869], [5.324, 5.129, 24.632], [3.575, 3.836, 24.26], [8.828, 2.689, 24.686], [1.824, 1.254, 23.154], [0.253, 0.97, 19.029], [5.327, 7.939, 24.683], [7.077, 3.836, 24.258], [1.826, 5.131, 24.639], [1.886, 8.994, 20.747], [7.418, 5.04, 16.448], [7.041, 8.798, 18.707], [8.826, 8.903, 20.671], [1.689, 2.29, 19.344], [5.776, 4.211, 15.908], [8.426, 6.165, 15.316], [5.31, 9.602, 15.531], [7.098, 3.354, 19.016], [4.442, 3.141, 14.549], [0.125, 8.648, 18.989], [6.868, 6.143, 19.088], [5.021, 3.64, 20.244], [7.291, 0.386, 15.858], [8.636, 1.79, 15.481], [6.92, 9.06, 16.693], [9.021, 7.448, 19.284], [1.78, 1.009, 21.047], [5.277, 0.756, 13.33], [6.925, 2.668, 15.037], [3.895, 9.63, 16.962], [1.323, 4.425, 15.056], [3.409, 1.314, 19.197], [0.044, 3.424, 19.096], [0.728, 8.894, 14.298], [9.749, 6.765, 16.271], [0.207, 9.329, 16.114]]}, "structure_after_r2SCAN": {"cell_angstrom": [10.5, 10.5, 30.0], "elements": "Si O Si Si Si O O O O Si O O Si O O O O O Si O O Si O O Si Si O Si O Si O O O O Si O O Si O Si O O O Si Si O Si Si Si O Si O O O Si O O O O O O O O Si O O O O O Si O O O Hf Hf Hf Hf Hf Hf O Hf O Hf O O O O O Hf Hf O O O O Hf O O O Hf O O O O O Hf O O O O Hf Hf Hf Hf O O O O O O O O Hf O Hf O O O Hf O O O O Hf O O O O Hf O Hf O O Hf O O O O O Nb Nb Nb O O O O O O O Te Nb Te O O O Nb O O O O O Nb", "tags": "111101100011101111100011001001100010010001111001001111000110010000110111121221211111212122211222211112121211212212112211112112211122112222221222111111111111111111111111111", "positions_angstrom": [[9.307, 8.365, 11.267], [9.537, 9.95, 11.525], [0.827, 7.935, 12.973], [1.277, 7.453, 10.098], [8.864, 7.868, 6.472], [10.092, 1.997, 11.87], [2.109, 6.138, 10.701], [5.533, 2.681, 6.81], [7.373, 4.471, 6.17], [2.384, 2.802, 9.025], [2.073, 6.383, 17.068], [9.299, 4.103, 10.456], [5.082, 4.12, 13.204], [10.433, 10.126, 8.7], [3.796, 9.462, 9.803], [8.681, 1.268, 9.839], [10.142, 7.446, 10.166], [3.218, 1.638, 9.812], [7.416, 7.456, 9.326], [9.747, 3.645, 5.521], [7.304, 3.575, 8.614], [9.928, 2.061, 5.901], [6.244, 5.054, 13.908], [9.674, 7.697, 12.717], [4.35, 5.27, 8.93], [6.373, 3.944, 7.32], [1.443, 8.417, 11.503], [0.784, 9.171, 7.688], [3.167, 4.187, 8.81], [3.657, 5.949, 11.378], [0.887, 4.175, 12.233], [6.188, 0.344, 5.791], [8.029, 0.079, 7.636], [1.421, 7.861, 8.374], [0.086, 3.351, 11.117], [2.064, 2.247, 7.562], [4.922, 0.519, 8.143], [6.0, 1.52, 12.059], [10.311, 8.581, 6.551], [8.949, 4.845, 6.302], [3.718, 6.763, 9.009], [3.819, 5.08, 12.74], [7.825, 8.238, 10.69], [8.474, 4.583, 9.163], [4.351, 0.498, 9.638], [1.906, 10.106, 7.005], [2.13, 1.106, 6.429], [8.96, 0.951, 11.394], [5.07, 1.144, 6.643], [5.334, 5.141, 7.661], [4.459, 7.988, 9.839], [4.296, 7.458, 11.386], [7.606, 1.229, 12.205], [7.62, 5.887, 9.6], [7.746, 10.481, 6.03], [3.649, 1.097, 5.845], [9.071, 6.394, 5.797], [4.779, 5.112, 10.471], [5.671, 3.126, 12.064], [9.815, 1.931, 7.53], [0.899, 1.515, 5.43], [5.532, 0.816, 10.679], [9.45, 4.824, 7.859], [9.256, 0.728, 8.469], [8.181, 7.773, 7.957], [7.981, 8.925, 5.591], [2.778, 3.419, 17.786], [7.473, 7.908, 14.992], [8.751, 1.072, 5.313], [0.753, 5.008, 13.616], [5.909, 7.982, 9.164], [1.051, 3.027, 9.876], [4.715, 5.321, 16.253], [7.35, 9.004, 23.992], [5.6, 7.446, 19.004], [9.1, 6.42, 22.893], [5.598, 1.168, 22.89], [2.778, 4.788, 16.349], [5.598, 6.417, 22.894], [5.588, 2.786, 16.863], [7.226, 4.74, 20.224], [2.172, 9.044, 16.57], [9.12, 2.25, 19.04], [3.905, 6.234, 18.877], [2.097, 10.299, 24.361], [7.566, 0.86, 18.829], [0.353, 5.011, 22.413], [5.647, 0.137, 17.437], [0.349, 9.006, 23.992], [2.098, 6.418, 22.897], [0.345, 10.26, 22.408], [9.642, 5.149, 13.864], [9.079, 2.379, 16.944], [3.847, 10.255, 22.406], [0.349, 3.754, 23.994], [7.35, 2.281, 22.602], [2.096, 2.604, 24.418], [5.563, 6.09, 20.827], [5.438, 1.282, 15.232], [0.325, 6.236, 18.964], [2.21, 3.576, 20.477], [9.1, 7.855, 24.419], [10.442, 0.33, 15.836], [5.598, 10.296, 24.363], [7.328, 10.022, 20.281], [0.35, 7.537, 22.602], [9.023, 6.196, 20.659], [9.074, 3.682, 20.56], [9.097, 10.297, 24.367], [3.845, 10.115, 20.281], [9.1, 1.169, 22.892], [3.849, 9.004, 23.991], [0.427, 10.058, 20.24], [2.098, 7.858, 24.421], [5.664, 0.879, 20.655], [8.894, 9.073, 16.8], [7.351, 10.254, 22.407], [3.848, 7.53, 22.605], [5.54, 8.865, 20.51], [5.518, 7.968, 16.993], [2.093, 6.156, 20.71], [5.816, 1.957, 18.71], [0.348, 2.288, 22.599], [3.862, 4.905, 20.366], [3.595, 0.802, 16.023], [7.35, 7.531, 22.603], [9.096, 5.046, 24.364], [2.139, 7.363, 18.865], [9.206, 0.878, 20.725], [3.786, 8.87, 18.59], [5.599, 2.604, 24.416], [3.845, 5.003, 22.411], [0.313, 4.761, 20.337], [1.411, 6.491, 13.382], [7.346, 5.005, 22.408], [3.848, 2.281, 22.603], [5.597, 5.046, 24.366], [3.847, 3.753, 23.994], [9.1, 2.605, 24.42], [2.096, 1.17, 22.888], [0.564, 0.95, 18.748], [5.599, 7.856, 24.417], [7.349, 3.752, 23.992], [2.098, 5.047, 24.373], [2.096, 8.904, 20.408], [7.803, 5.3, 16.141], [7.21, 8.766, 18.619], [9.18, 8.824, 20.359], [2.008, 2.247, 19.086], [6.18, 4.321, 15.764], [8.622, 6.442, 14.896], [5.316, 9.607, 15.236], [7.401, 3.322, 18.789], [4.634, 3.273, 14.541], [0.377, 8.668, 18.434], [7.069, 6.08, 18.796], [5.294, 3.591, 19.988], [7.47, 0.383, 15.534], [8.853, 1.731, 15.252], [7.036, 9.154, 16.536], [9.238, 7.421, 18.96], [2.056, 0.936, 20.774], [5.275, 0.888, 13.317], [7.168, 2.724, 14.892], [4.033, 9.623, 16.658], [1.542, 4.352, 14.849], [3.72, 1.222, 18.934], [0.36, 3.409, 18.825], [0.894, 8.958, 14.197], [10.04, 7.17, 15.728], [0.332, 9.102, 16.083]]}, "run_times": ["melt and quench of 2 cells with the learned potential PET-MAD, 64 runs (171 atoms): 3,088 to 7,959 s each on 4 vCPUs (AMD EPYC, Intel Xeon).", "r²SCAN relaxation, 128 runs (171 atoms): 127 to 1,144 s each on 16 vCPUs (AMD EPYC, Intel Xeon).", "HSE06 single point, 4 runs (171 atoms): 452 to 833 s each on 16 vCPUs (AMD EPYC, Intel Xeon)."]}